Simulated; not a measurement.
{"formula": "Rb5Br2Cl3", "space_group": "C2/m", "property": "band gap", "method": {"name": "HSE06, without phonons or spin–orbit coupling, but for the values that name the coupling", "program": "dft"}, "structure": {"cell": {"a": 16.937, "b": 4.552, "c": 12.116, "beta": 126.46}, "sites": [["Rb", "2a", 0, 0, 0], ["Rb", "4i", 0.0952, 0, 0.4135], ["Rb", "4i", 0.2923, 0, 0.195], ["Br", "4i", 0.3302, 0, 0.7308], ["Cl", "2d", 0, 0.5, 0.5], ["Cl", "4i", 0.1145, 0, 0.8734]], "relaxed_in": "r²SCAN+rVV10", "starting_structure": "a calculated one from the Alexandria database"}, "values": {"band_gap_eV": 5.66, "gap_type": "direct", "valence_top_at": "Γ", "conduction_bottom_at": "Γ", "least_direct_gap_eV": 5.66, "band_gap_with_spin_orbit_eV": 5.58}, "ground_state": {"method": "r²SCAN+rVV10", "program": "dft", "energy_above_hull_meV_per_atom": 45, "band_gap_eV": 4.95, "magnetic_order": "none"}, "notes_on_the_results": {"notes": ["The gap with spin–orbit coupling is HSE06's, less the 0.08 eV that the coupling takes from the gap in r²SCAN on this structure."], "on_the_method": {"known_error": "In our tests on ten ionic halides to which it gave 4 to 6 eV, HSE06 was 1.1 to 2.6 eV narrower than the measured band gap."}}, "run_times": {"this_property": ["HSE06 single point with band energies (10 atoms, 24 k-points, bands at 3 k-points): 10 s on 16 vCPUs (Intel Xeon).", "r²SCAN single point, 2 runs (10 atoms): 8 s (30 k-points) and 16 s (120 k-points) on 4 vCPUs (Intel Xeon).", "r²SCAN single point with band energies (10 atoms, 30 k-points, bands at 63 k-points): 5 s on 16 vCPUs (Intel Xeon).", "r²SCAN single point with band energies (10 atoms, 30 k-points, bands at 5 k-points): 8 s on 4 vCPUs (Intel Xeon).", "r²SCAN+SOC single point with band energies (10 atoms, 30 k-points, with a search for the band edges over many further k-points): 9 s on 16 vCPUs (Intel Xeon).", "Together these used 8.5 vCPU-minutes.", "Of these, the runs added for a study of the band edges with spin–orbit coupling (methods run: r²SCAN, r²SCAN+SOC) used 5.9 vCPU-minutes.", "A calculation may also rest on runs that weren't added for it."]}}